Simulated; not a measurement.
{"formula": "ZrPt", "space_group": "Cmcm", "property": "relaxed structure and ground state", "method": {"name": "LAK", "program": "VASP 6.6.1", "in_general": "The crystal is relaxed with density functional theory in VASP, a plane-wave PAW code, using LAK, a meta-GGA functional, with spin. DFT starts from a learned potential's guess (PET-MAD or PET-OMat) where that lies near the starting structure, and from the starting structure too where the guess goes far. A few collinear magnetic orders are tried wherever a moment survives, and the relaxation keeps the starting symmetry unless such an order lowers it. All this is at 0 K, for perfectly ordered crystals, without zero-point energy, spin–orbit coupling, a Hubbard U or long-range dispersion forces. VASP gives the energies, forces and stresses, and our own optimiser moves the atoms and the cell, with the stress corrected for the finite cutoff."}, "structure": {"cell": {"a": 3.47, "b": 10.509, "c": 4.343}, "sites": [["Zr", "4c", 0, 0.1416, 0.25], ["Pt", "4c", 0, 0.4074, 0.25]], "relaxed_in": "LAK", "starting_structure": "a calculated one from the Materials Project", "before_relaxation": {"space_group": "Cmcm", "cell": {"a": 3.433, "b": 10.407, "c": 4.282}, "sites": [["Zr", "4c", 0, 0.1413, 0.25], ["Pt", "4c", 0, 0.4077, 0.25]]}}, "values": {"volume_Å3_per_atom": 19.79, "density_g_per_cm3": 12.01, "formation_energy_eV_per_atom": -1.196, "band_gap_eV": 0.0, "magnetic_order": "none"}, "notes_on_the_results": {"notes": ["Relaxed ZrPt: space group Cmcm, 4 atoms in the primitive cell, 19.79 Å³ per atom, 12.01 g/cm³", "Neighbours: Zr has 7 Pt (1 at 2.79, 4 at 2.83 and 2 at 3.01 Å) and 8 Zr (2 at 3.47, 4 at 3.59 and 2 at 3.68 Å). Pt has 7 Zr (1 at 2.79, 4 at 2.83 and 2 at 3.01 Å) and 2 Pt at 2.92 Å.", "Formation energy: −1.196 eV per atom, from hcp Zr (space group P6_3/mmc) and fcc Pt (space group Fm-3m, ferromagnetic in LAK, unlike the real metal).", "Magnetism: no moments. No lower state came from starting with parallel spins.", "Band gap (LAK): none, so it is a metal. The density of states at the Fermi level, averaged over about 0.1 eV, is 0.37 per eV per atom."]}, "run_times": {"this_calculation": ["VASP, LAK single point, 3 runs (4 atoms, light settings): from 39 s (270 k-points) to 89 s (270 k-points, spin-polarised) on 4 vCPUs (Intel Xeon), summing to 2.9 min.", "The learned potential PET-OMat, finite-difference Hessian to precondition DFT's relaxation, 2 runs (4 atoms): 8 to 12 s each on 4 vCPUs (AMD EPYC).", "VASP, LAK relaxation (4 atoms, 240 k-points, 4 steps): 3.3 min on 4 vCPUs (Intel Xeon).", "VASP, LAK relaxation (4 atoms, 1,350 k-points, 4 steps): 4.9 min on 16 vCPUs (Intel Xeon).", "VASP, LAK single point with band energies (4 atoms, 540 k-points, bands at 244 k-points): 2.2 min on 16 vCPUs (Intel Xeon).", "Together these used 2.3 vCPU-hours."]}}